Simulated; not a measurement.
{"fragment": "O", "formula": "O", "covered_by": "I*, 6 in the cell, or 5.4 a nm²", "face": "Mo(321)", "about": "Part of a network of reactions for the thermal atomic layer deposition of Mo on itself. The slab was cut from the crystal at rev-vdW-DF2's lattice (a = 3.149 Å), and is 8.2 Å thick, with its lowest 45% of atoms held. It has narrow (110) terraces, between close-packed steps. In rev-vdW-DF2's tests of this slab with Cl, CO and an adatom, a finer k-mesh than the energies' moved an energy of adsorption by up to 0.02 eV (0.9%), a wider cell (where the site was the same) by 0.010 eV (0.5%), and more held layers by 0.007 eV (0.4%), where the percentages are of those energies' mean size.", "method": "Plane-wave PAW DFT in our DFT code. rev-vdW-DF2 made the structures and vibrations, from starts that learned potentials proposed, and r²SCAN+rVV10, optB88-vdW and RPBE are single points on those structures. optB88-vdW is close kin to rev-vdW-DF2, so their agreement shows little. RPBE has no dispersion, so it binds large fragments too weakly, to the slab and to each other. A star marks what is adsorbed. Energies are electronic, with no zero-point energy unless they say so. PET-MAD ran with D3 dispersion. The slab is Mo66, with its lowest 30 atoms held, in a cell of 1.11 nm² by 25 Å, with a dipole correction. Its k-mesh is 2×2 shifted for structures and 3×3 for energies, which are extrapolated from a Gaussian smearing of 0.2 eV. Each energy had a search for lower electronic states. rev-vdW-DF2's also tested for a magnet, and the other methods have spin only where it found one. In a bond or a structure the slab's atoms are marked (s) and the layer's (l), and z is from the slab's highest atom under the layer alone. Atoms count as bonded within 1.22 times the sum of their covalent radii plus 0.1 Å, and hollows of different stacking aren't told apart. Wavenumbers are with the slab held still, so by the reduced mass the stretch of a bond to one of its atoms is too low, by up to about half where that atom is much the lighter. The layer is held still too, so the stretch of a heavy atom's bond to one of its light atoms can be several times too low. The layer's copies are spectators, and whatever the equation names is added to them. Every structure has that same count, which stay whole on the slab but are arranged anew, and its energy is taken against the layer alone, as its own search arranged it, which needn't be the lowest way. What is added can squeeze the spectators into the rest of a small cell, which can cost more than on a wide face at this coverage. Only a metal atom that is added, bare or in a complex, may bond to spectators, and not if one of its ligands is their like. Any other bond to one counts as another species, and so as another step. Whether such a layer would form, or last at a process's temperature, isn't tested here.", "the_layer_alone_in_rev-vdW-DF2": {"copies_by_their_bonds": {"I to 3 Mo": 3, "I to 2 Mo": 3}}, "known_errors": ["Against 9 binding energies of H, O and small molecules on Ru, Rh and Ir, derived from measurements, the mean absolute error was 0.33 eV (29% of the mean size) in rev-vdW-DF2, 0.49 (43%) in r²SCAN+rVV10, 0.33 (29%) in optB88-vdW and 0.29 (25%) in RPBE. In rev-vdW-DF2, all of them were too strong. RPBE's error is mostly that of NH₃ and two alkanes, which it binds too weakly or not at all. In rev-vdW-DF2, 7 differences between them of over 0.2 eV (0.61 on average) were 25% off, and 100% had the right sign. So rev-vdW-DF2 missed our pass mark (0.2 eV and 25%, with differences under 50% off and 85% right in sign). Trends between faces are barely tested. No measured case had a halogen, a precursor or a large ligand, or was on Mo or a compound.", "That check is of clean faces. Among spectators only two values were checked, water's binding among O on Ru and CO's barrier to burning among O on Rh (with 0.44 of a layer, against the measured 0.5), and the mean absolute error was 0.18 eV (20% of the mean size) in rev-vdW-DF2, 0.33 (37%) in r²SCAN+rVV10, 0.18 (21%) in optB88-vdW and 0.27 (30%) in RPBE. These are too few for a pass.", "A lower arrangement may exist. A fragment that is no step's reactant has seldom had such a start.", "Of 161 random states and tops on covered faces, a search twice as long from another seed found one lower by over 0.1 eV for 29 (18%), by 1.12 eV at most, and only a higher one for 25. It found one for 1 of the 2 that had none.", "In 14 random cases with no spin in the narrower cells, VASP's r²SCAN+rVV10 gave the saddles' heights over their two ends within 0.008 eV of this program's on average (1.0% of their mean size), and 0.04 eV at worst."], "search": "The learned potential PET-MAD relaxed 68 starts, and then 32 changes to the lowest. Some were set aside, as it bonded to a spectator (3 starts). Another learned potential relaxed the lowest again. DFT relaxed 5 of the proposed structures.", "reaction": "H2O(g) → O* + H2(g)", "its_energy_eV": {"covered": {"rev-vdW-DF2": -1.27, "r²SCAN+rVV10": -1.37, "optB88-vdW": -1.34, "RPBE": -0.74, "range": "0.63 eV, 53% of their mean size (0.10 eV without RPBE)", "signs": "agree"}, "clean": {"rev-vdW-DF2": -1.82, "r²SCAN+rVV10": -1.94, "optB88-vdW": -1.89, "RPBE": -1.43}}, "rise_from_the_clean_face_eV": {"rev-vdW-DF2": 0.55, "r²SCAN+rVV10": 0.58, "optB88-vdW": 0.55, "RPBE": 0.68, "range": "0.13 eV, 22% of their mean size (0.03 eV without RPBE)", "signs": "agree"}, "in_rev-vdW-DF2": {"bonded": "O to 3 Mo", "bonded_on_the_clean_face": "O to 3 Mo", "bonds_to_the_slab_Å": {"O1–Mo(s)": [1.99, 2.04, 2.07]}, "bader_charge_e": -1.07, "work_function_eV": {"the_layer_alone": 4.39, "with_it": 4.44}, "wavenumbers_cm-1": "366 424 522", "to_the_nearest_spectators_Å": ["O1–I(l) 3.28", "O1–I(l) 3.31", "O1–I(l) 3.89"], "structure_Å": "O1 0.00 0.00 0.06; Mo(s) -1.10 -0.77 -1.51; Mo(s) -0.11 1.79 -0.81; Mo(s) 1.87 -0.13 -0.74; I(l) 1.98 -2.36 1.19; I(l) -2.57 1.75 1.21; I(l) -2.02 -2.38 2.38"}, "run_times": ["a search for a fragment's layers with the learned potential PET-MAD (78 atoms): 1,413 s on 16 vCPUs (AMD EPYC).", "anneals by molecular dynamics, and relaxations with a learned potential, and not DFT (72 atoms): 88 s on one shared H100.", "relaxations with a learned potential, and not DFT, 2 runs (72 to 73 atoms): 1 s each on one shared H100.", "rev-vdW-DF2 relaxation of a slab in our DFT code, 9 runs (72 to 73 atoms): 85 to 211 s each on 16 vCPUs (AMD EPYC, Intel Xeon).", "rev-vdW-DF2 single point on a slab in our DFT code, with a search for lower electronic states, 3 runs (72 to 73 atoms): 29 to 664 s each on 16 vCPUs (AMD EPYC, Intel Xeon).", "a search for a fragment's poses with the learned potential PET-MAD (67 atoms): 57 s on 16 vCPUs (AMD EPYC).", "a search for a fragment's poses among spectators with the learned potential PET-MAD (73 atoms): 270 s on 16 vCPUs (Intel Xeon).", "r²SCAN+rVV10 single point on a slab in our DFT code, with a search for lower electronic states, 2 runs (72 to 73 atoms): 204 to 238 s each on 16 vCPUs (AMD EPYC).", "optB88-vdW single point on a slab in our DFT code, with a search for lower electronic states, 2 runs (72 to 73 atoms): 90 to 115 s each on 16 vCPUs (AMD EPYC, Intel Xeon).", "RPBE single point on a slab in our DFT code, with a search for lower electronic states, 2 runs (72 to 73 atoms): 70 to 138 s each on 16 vCPUs (AMD EPYC, Intel Xeon).", "rev-vdW-DF2 force constants of an adsorbate by finite differences in our DFT code (73 atoms): 110 s on 16 vCPUs (AMD EPYC)."]}